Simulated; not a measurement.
{"formula": "Ba3Mo2O9", "space_group": "R-3c", "property": "large polarons", "method": {"name": "r²SCAN, by Fröhlich's model and Feynman's solution of it, from the band masses, the Born charges and the vibrations at Γ", "program": "dft", "known_error": "In our tests on six simple semiconductors and halides, the electrons' coupling lay within 20% of the value that follows from measurements in five (listed by Devreese, arXiv:cond-mat/0004497) and was half of it in CuCl (whose measured phonon we took from memory), and holes, edges of d or f bands and compounds of Pb, Bi or Po weren't tested."}, "notes": ["Masses are in electron masses, at the polar phonons' energy from each band edge, and α is the Fröhlich coupling. The model leaves out short-range forces, which can trap a carrier whatever its α.", "Here k is in the reciprocal vectors of the cell that is given.", "The remaining notes are on the crystal's structure and ground state.", "In a wide-gap oxide of Ti, V, Nb, Ta, Mo or W, the gap in r²SCAN is typically 0 to 15% below the measured edge of absorption, by our tests."], "caution": "Some of these results are doubtful; see the notes after them.", "values": {"electron_frohlich_coupling": 7.37, "electron_polaron_binding_meV": null, "electron_polaron_mass_m_e": null, "hole_frohlich_coupling": 8.22, "hole_polaron_binding_meV": null, "hole_polaron_mass_m_e": null, "mean_longitudinal_polar_phonon_meV": 46}, "structure": {"cell": {"a": 10.131, "c": 13.934}, "sites": [["Ba", "18e", 0.327, 0, 0.25], ["Mo", "12c", 0, 0, 0.1441], ["O", "18e", 0.8537, 0, 0.25], ["O", "36f", 0.0004, 0.161, 0.4102]], "relaxed_in": "r²SCAN", "starting_structure": "a calculated one from the Alexandria database"}, "ground_state": {"method": "r²SCAN", "program": "dft", "energy_above_hull_meV_per_atom": 8, "magnetic_order": "none"}, "notes_on_the_results": {"notes": ["ε∞ is 4.13 and ε₀ is 17.7, and 1/ε∞ − 1/ε₀, as a mean over directions, is 0.185. The longitudinal polar modes that screen most lie between 20 and 104 meV. One mean stands for them only roughly.", "Electrons, at the zone-boundary point k = (0, 0.5, 1): the conductivity mass is 4.1, and α uses ⟨√m⟩² = 4.8. Summed over the polar modes, α is 7.37, and with a mean phonon of 46 meV the length √(ħ/2mω) is 4.2 Å. The polaron is bound by 397 meV, and its mass is 170. With the band's anisotropy, the coupling adds to the polaron's mass, to first order, as α = 10.02 would in a round band. By direction and band, the masses run from about 1.9 to 29 or more, so one mass stands for them only roughly. The polaron's binding and mass count as no value, since so strongly coupled a carrier may well trap itself and hop, which a large polaron's model doesn't describe.", "Holes, at Γ: the conductivity mass is 6.1, and α uses ⟨√m⟩² = 5.9. Summed over the polar modes, α is 8.22, and with a mean phonon of 46 meV the length √(ħ/2mω) is 3.8 Å. The polaron is bound by 461 meV, and its mass is 240. The polaron's binding and mass count as no value, since so strongly coupled a carrier may well trap itself and hop, which a large polaron's model doesn't describe.", "Each band within 0.12 eV of an edge is calculated out to 0.4 Å⁻¹ from it, and interpolated smoothly between the calculated directions. The conductivity mass is from the carriers' mean squared speed in those bands, by Boltzmann's weights. Their kT is set to two fifths of the phonons' energy, so that a parabolic band's current would be carried at that energy.", "For the coupling and the range of masses, a band is taken as a parabola in each direction, which understates α and the polaron's mass where it flattens further out. Where it doesn't reach the phonons' energy, the parabola is fitted where it comes nearest to that, and is rough. In the coupling, a split-off band counts by its Boltzmann factor at 300 K, or is left out if it's over 0.04 eV away and flat in some direction. A polaron's mass is the conductivity mass times the factor that Feynman's whole solution gives for the ellipsoid that best fits its band."]}, "run_times": {"this_property": ["r²SCAN DFPT Γ-point phonons, permittivity and Born charges with their ground state (28 atoms, 3×3×3 k-mesh, 3×3×3 k-mesh for the density and further k-points of its own for the field's response): 59 s on 16 vCPUs (AMD EPYC).", "r²SCAN single point with band energies, 2 runs (28 atoms, 3×3×3 k-mesh): 14 s (bands at 56 k-points) and 21 s (bands at 105 k-points) on 16 vCPUs (AMD EPYC).", "Together these used 25 vCPU-minutes."]}}